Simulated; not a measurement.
{"formula": "BSeF", "space_group": "Pm", "property": "orbital make-up of the electronic states", "method": {"name": "r²SCAN+rVV10, with Löwdin's projections of the states", "program": "our DFT code", "known_error": "In our tests on 61 crystals, our DFT code and VASP agreed within 0.05 eV on a centre and 1 point on a share nine times in ten, but another choice of orbitals often changes a share by 10 to 60% of itself, and typically moves a centre by 0.1 eV, or by 0.3 for an early metal's d and 0.7 for a metal's p."}, "notes": ["Our DFT code projects the states on free atoms' orbitals, made orthogonal by Löwdin's method, and our own script averages over energy, so counts and shares are approximate.", "A shell's centre is the mean energy of the middle 80% of its filled states, over all its element's atoms, and its marks are the means around their 10% and 90% points. Its count includes its share of the bonds, so a formally empty shell has one too.", "What a shell has below the lowest energy that is counted, as in the 2s bands of N, O and F, is left out, so its count can be short.", "Energies are from the valence-band top, and states are counted down to −12 eV. A shell may have gaps between its marks, so its centre is a mean and needn't be a level. Weight in a distant band can pull a mark far out, and the centre too.", "The shares of the highest filled and the lowest empty state are means over any states that are degenerate with them. Those within 0.3 eV can differ, since a flatter band nearby can outweigh that state.", "The rest of the states lies in shells that aren't named, such as most elements' outer s, or in no orbital, as between the atoms.", "These states are calculated without spin–orbit coupling, which would split Se 4p.", "The remaining notes are on the crystal's structure and ground state.", "The gap in r²SCAN+rVV10 is typically 20 to 30% too narrow, by our tests."], "caution": "The crystal's structure or ground state is in some doubt; see the notes after the results.", "structure": {"cell": {"a": 4.684, "b": 3.29, "c": 6.113, "beta": 103.75}, "sites": [["B", "1a", 0, 0, 0], ["B", "1b", 0.415, 0.5, 0.724], ["Se", "1a", 0.1279, 0, 0.695], ["Se", "1b", 0.7317, 0.5, 0.03], ["F", "1a", 0.2321, 0, 0.1806], ["F", "1b", 0.5364, 0.5, 0.5447]], "relaxed_in": "r²SCAN+rVV10", "starting_structure": "a calculated one from the Alexandria database"}, "values": {"filled_shells": {"B 2p": {"electrons_per_atom": 1.5, "centre_eV": -4.58, "lower_mark_eV": -6.9, "upper_mark_eV": -1.2}, "Se 4p": {"electrons_per_atom": 4.0, "centre_eV": -2.79, "lower_mark_eV": -6.6, "upper_mark_eV": -0.9}, "F 2p": {"electrons_per_atom": 5.4, "centre_eV": -5.77, "lower_mark_eV": -8.2, "upper_mark_eV": -2.7}}, "shares_within_0.3_eV_of_the_valence_band_top_percent": {"Se 4p": 69, "B 2p": 20, "F 2p": 9, "the rest": 2}, "shares_within_0.3_eV_of_the_conduction_band_bottom_percent": {"B 2p": 34, "Se 4p": 25, "F 2p": 1, "the rest": 39}, "shares_of_the_highest_filled_state_percent": {"Se 4p": 70, "B 2p": 20, "F 2p": 9, "the rest": 1}, "shares_of_the_lowest_empty_state_percent": {"B 2p": 35, "Se 4p": 25, "F 2p": 1, "the rest": 39}}, "ground_state": {"method": "r²SCAN+rVV10", "program": "our DFT code", "energy_above_hull_meV_per_atom": 32, "magnetic_order": "none"}, "notes_on_the_results": {"notes": ["The remaining notes are on the crystal's structure and ground state.", "The crystal's relaxation moved far from the starting structure."]}, "run_times": {"this_property": ["Our DFT code, r²SCAN+rVV10 single point with density of states (6 atoms, 240 k-points, 2,040-point k-mesh for the density of states): 14 s on 16 vCPUs (AMD EPYC)."]}}